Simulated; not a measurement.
{"formula": "LuTaO4", "space_group": "P2/c", "property": "point defect", "of": {"defect": "Ta on Lu's site"}, "method": {"name": "HSE06 supercell at one k-point, with the atoms held where r²SCAN left them after a search in PBEsol, and corrected for its size", "program": "VASP 6.6.1, with our DFT code for the band gap and the permittivities, and pydefect 0.10.1 for the correction", "known_error": "This sort of defect wasn't checked systematically, but donors' levels deeper than 0.1 eV were 0.3 eV from measured ones on average, and anion vacancies' 0.5 eV."}, "notes": ["Charges from +2 to −4 were calculated, in a supercell of 96 atoms whose images lie 10.9 Å apart. There, at one mean-value k-point, away from Γ, VASP relaxed 30 defect structures with PBEsol, and then, with r²SCAN, the best at each charge that the defect held. A relaxation stops, often at its first step in the second functional, once it is predicted to gain under 4 meV more in the first or 8 meV in the second, and that gain is counted. One that runs out of steps may have up to 50 meV left. The size correction (after Kumagai and Oba) uses a static permittivity of 14 to 26 by axis.", "Each charge's spin was chosen in PBEsol, at a k-point that splits degenerate levels, so a higher one may be the true one. Places off the site weren't searched at a charge of +2, and so small an ion may lie lower at one. Only the nearest neighbours are listed, so longer bonds may be left out.", "The remaining notes are on the crystal's structure and ground state.", "In a wide-gap oxide of Ti, V, Nb, Ta, Mo or W, the gap in r²SCAN is typically 0 to 15% below the measured edge of absorption, by our tests.", "With spin–orbit coupling a gap in r²SCAN is usually too narrow, so it needn't be nearer the real one than the gap without."], "caution": "Some of these results are doubtful; see the notes after them.", "structure": {"cell": {"a": 5.054, "b": 5.426, "c": 5.232, "beta": 96.04}, "sites": [["Lu", "2e", 0, 0.231, 0.25], ["Ta", "2f", 0.5, 0.6968, 0.25], ["O", "4g", 0.2476, 0.0832, 0.595], ["O", "4g", 0.2669, 0.4328, -0.001]], "relaxed_in": "r²SCAN", "starting_structure": "a calculated one from the Materials Project"}, "values": {"host_band_gap_eV": 5.75, "stable_charges": [2, 1, 0, -1, -2, -3], "transition_levels": [{"charges": "+2/+1", "above_valence_band_eV": 4.03, "below_conduction_band_eV": 1.72}, {"charges": "+1/0", "above_valence_band_eV": 4.94, "below_conduction_band_eV": 0.81}, {"charges": "0/-1", "above_valence_band_eV": 4.98, "below_conduction_band_eV": 0.77}, {"charges": "-1/-2", "above_valence_band_eV": 5.28, "below_conduction_band_eV": 0.47}, {"charges": "-2/-3", "above_valence_band_eV": 5.66, "below_conduction_band_eV": 0.1}]}, "ground_state": {"method": "r²SCAN", "program": "our DFT code", "energy_above_hull_meV_per_atom": 0, "magnetic_order": "none"}, "notes_on_the_results": {"notes": ["VASP then ran HSE06 on seven of the defect's structures and on the perfect cell, with the atoms held. Those are the states that were stable in r²SCAN or might become so, and the hybrid hasn't tested any other charge. The valence-band top is the perfect cell's highest level, moved by r²SCAN's step from its k-point to the true top, and the gap of 5.8 eV is HSE06's by our DFT code. These values leave out spin–orbit coupling, which narrows the ground state's gap by 0.10 eV.", "As the Fermi level rises through the gap, the defect's charge goes from +2 to +1, then 0, then −1, then −2, then −3. (+2/+1) lies 4.03 eV above the valence-band top and 1.72 eV below the conduction-band bottom. (+1/0) lies 4.94 eV above the valence-band top and 0.81 eV below the conduction-band bottom. (0/−1) lies 4.98 eV above the valence-band top and 0.77 eV below the conduction-band bottom. (−1/−2) lies 5.28 eV above the valence-band top and 0.47 eV below the conduction-band bottom. (−2/−3) lies 5.66 eV above the valence-band top and 0.10 eV below the conduction-band bottom.", "Counting from the valence-band top, the study from r²SCAN's energies, in the same gap, has (+2/+1) at 4.08 eV; (+1/0) at 4.86 eV; (0/−1) at 4.98 eV; (−1/−2) at 5.13 eV; (−2/−3) at 5.55 eV.", "At a charge of +2, it has 8 O at 2.02 to 2.50 Å, where Lu had 8 O at 2.23 to 2.54 Å. At a charge of +1, with one unpaired electron and 89% of the atoms' spin on one Ta, it has 8 O at 2.10 to 2.45 Å, where Lu had 8 O at 2.23 to 2.54 Å. At a charge of 0, with two unpaired electrons and 76% of the atoms' spin on one Ta, it has 7 O at 2.10 to 2.39 Å, where Lu had 8 O at 2.23 to 2.54 Å (of which 1 O is now 3.07 Å away). At a charge of −1, with one unpaired electron and 82% of the atoms' spin on one Ta, it has 6 O at 1.99 to 2.24 Å, where Lu had 8 O at 2.23 to 2.54 Å (of which 2 O are now 2.95 to 3.54 Å away), and one O atom has moved 1.1 Å away from the defect's site. At a charge of −2, it has 6 O at 1.97 to 2.36 Å, where Lu had 8 O at 2.23 to 2.54 Å (of which 2 O are now 2.93 to 3.55 Å away), and lies 0.3 Å off the site, and one O atom has moved 1.2 Å away from the defect's site.", "At a charge of −3, HSE06 leaves a force of 1.0 eV/Å, net of any in the perfect cell, on an atom, so that state might gain up to some tenths of an eV by relaxing.", "Where Ta has a partly filled d or f shell, its levels are less sure, since its structures and spins are r²SCAN's, and a hybrid too can misplace such a shell. That near the conduction-band bottom, and at so high a charge, (−2/−3) may not lie in the gap at all, given the error of the correction for the cell's size.", "The charge 0 is stable by only 0.02 eV, which is within this method's error, so it may not be stable at all. In the study in r²SCAN, the last electron at a charge of −2 and −3 is bound hardly more deeply, if at all, than one that traps itself in the perfect crystal, which gains 0.53 eV with its self-interaction avoided. So it may belong or pass to the host, and those charges may not be stable. In such a compound of Ta, HSE06's gap may be too wide as well as too narrow, and the levels' depths err with it."]}, "run_times": {"this_property": ["Our DFT code, r²SCAN single point (12 atoms, 72 k-points): 11 s on 4 vCPUs (Intel Xeon).", "Our DFT code, HSE06 single point with band energies (12 atoms, 40 k-points, bands at 5 k-points): 46 s on 16 vCPUs (AMD EPYC).", "Our DFT code, r²SCAN single point with band energies (12 atoms, 126 k-points, bands at 4 k-points): 14 s on 4 vCPUs (Intel Xeon Platinum 8259CL).", "Our DFT code, r²SCAN DFPT Γ-point phonons, permittivity and Born charges with their ground state (12 atoms, 72 k-points, further k-points of its own for the field's response): 4 s on one H100 GPU.", "pydefect, finite-size charge corrections, 35 runs: 2 to 3 s each on 4 vCPUs, summing to 73 s.", "Its runs, timed or not, include those on the perfect crystal, and the semilocal search for the defect's structures."]}}